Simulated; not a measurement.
{"property": "hyperfine couplings of a paramagnetic defect, as ESR and ENDOR would see them", "host": "α-Al₂O₃", "formula": "Al2O3", "defect": "C on a site of Al next to Si on a site of Al", "symbol": "C_Al–Si_Al", "charge": -1, "spin_S": "1/2", "method": "Every coupling is calculated by DFT, and not measured, in the plane-wave PAW program VASP 6.6.1 (a patched build), with the tensors as in Szász, Hornos, Marsman and Gali (Phys. Rev. B 88, 075202). Each is under its method's name: the screened hybrid HSE06; DD-PBE0, an unscreened hybrid with a share of 1/ε∞ = 0.322 of exact exchange (with ε∞ from r²SCAN in our DFT code); the meta-GGA r²SCAN; or the GGA PBEsol. With less exact exchange a trapped carrier tends to spread further. The cell has 190 sites, on r²SCAN's lattice from our DFT code, with the Γ point alone, a cutoff of 400 eV and the PAW files Al_GW, C, O and Si_GW. The starting structure and the spin came from an earlier search over sites, shapes and spins, in r²SCAN and HSE06 in our DFT code. HSE06 relaxed it at that spin, aiming at forces under 0.05 eV/Å. Each method was then made self-consistent at that one structure and spin, from HSE06's orbitals. The contact term includes VASP's perturbative term for the core's polarisation at C and O, which VASP finds with a GGA's potential in every method. It leaves out the frozen core's polarisation at Al and Si. The calculation is scalar-relativistic, with no spin–orbit coupling, and so has no g shift and no orbital term. It has no vibrations either. Nuclear spins, moments and abundances are from EasySpin's table, after Stone (IAEA INDC(NDS)-0658 and 0650).", "lab_check": "For nuclei other than transition-metal guests' own, the method passed its check against 73 measured couplings of 45 centres: HSE06's median error in a coupling's size was 7%, with 65 within 30%. DD-PBE0's was 7%, r²SCAN's 10% and PBEsol's 19%. HSE06's median error in 16 measured quadrupole couplings' sizes was 8%, and 58 of 71 centres had the point group of their source's model. Signs weren't checked, and many of the measured values were read from abstracts or from others' tables. Another 8 measured centres have no finished calculation.", "known_error": "In tests in HSE06 on a few centres, the largest coupling of the atom with the most spin changed by up to 7% in a cell twice as large (5 centres, in SiC, AlN, Si₃N₄ and HfO₂), by up to 3% with a higher cutoff and finer grids (9 centres), and by under 1% when relaxed further (10). In the first two of those tests, weaker couplings changed by up to 11% and 6%. All of those were at the Γ point. For five more centres in smaller cells of InGaZnO₄, In₂O₃ and ZnO, three of them at a mean-value point, the higher cutoff and finer grids changed none by over 4%. In narrower gaps the spin reaches further, and the errors are larger: for Se⁺ in Si, in PBEsol, 512 sites on a mesh changed the nearest Si's coupling by about 20%, and a weaker one by over a factor of two. Each PAW file was tested on a few small radicals or free ions, against all-electron X2C in PySCF in the same functional, with the coupling's operator by our own code. Each isotope below has VASP's error in a for the worst test with s-like spin, and for the worst with pure p or d spin, whose a comes from polarisation alone, where there was such a test. Those errors are percentages of the all-electron HSE06 value, and a positive one lies on the side away from zero. With p or d spin, much of r²SCAN's and PBEsol's difference from HSE06 in a is this error in the core's treatment, so b and the atoms' spins compare the functionals more fairly. The field gradients weren't tested in that way. Quadrupole couplings of B, Zn, Ga, Ge and In may be somewhat off. Searching 61 defects again, with three times the random moves, found a lower state at 7 of their 183 stable charges (4%).", "definitions": "Couplings are for H = S·A·I, with the state's whole spin S, and include the sign of the isotope's magnetic moment. The isotropic part a is the contact term. The axial part b is half of the dipolar principal value of largest size, so an axial tensor has a + 2b along its axis and a − b across it. At g = 2, 28.0 MHz splits a line by 1 mT. Vzz is the electric field gradient's principal value of largest size, and η is |Vxx − Vyy|/|Vzz|. In the methods other than HSE06, b and Vzz are from the principal values whose axes lie nearest to HSE06's. An atom's spin is the net spin, in electrons, of all the space that is nearer to it than to any other atom, so a vacancy's is shared among its neighbours. The parts by angular momentum are those within its PAW sphere, which misses much of a diffuse orbital and can take in some of a neighbour's. Places are in Å from the defect's middle. They and the axes are in the Cartesian frame of the primitive cell below. A small v is a vacancy.", "notes": ["The quadrupole coupling of Al may be somewhat too small, through its PAW file."], "structure_in_HSE06": {"in_words": "One C lies 0.77 Å from a 6-fold site of Al, with 2 O at 1.41 to 1.43 Å and 1 Si at 1.79 Å. One Si lies between the sites, with 3 O at 1.61 to 1.63 Å and 1 C at 1.79 Å. A 6-fold site of Al is empty, 3.36 Å from the C and 1.59 Å from the Si. Those two atoms are 1.79 Å apart.", "atoms_as_element_x_y_z_spin": ["C -0.09 -0.20 1.70 0.71", "Si 0.04 0.10 -0.06 0.01", "O 0.74 -1.30 1.98 0.07", "O -1.50 -0.17 1.98 0.06", "O -0.70 1.49 -0.36 0.00", "O 1.62 0.05 -0.37 0.00", "O -0.81 -1.25 -0.44 0.02", "O 1.09 1.58 -2.54 0.00", "O -1.76 0.25 -2.54 0.00", "O 0.82 -1.55 -2.54 0.00", "O 0.90 1.86 1.88 0.09"]}, "spin_on_all_atoms_by_element": {"HSE06": {"Al": 0.02, "C": 0.71, "O": 0.26, "Si": 0.01}, "DD-PBE0": {"Al": 0.02, "C": 0.72, "O": 0.26, "Si": 0.01}, "r²SCAN": {"Al": 0.02, "C": 0.71, "O": 0.27, "Si": 0.0}, "PBEsol": {"Al": 0.03, "C": 0.66, "O": 0.3, "Si": 0.01}}, "isotopes": {"¹³C": {"I": "1/2", "γ/2π_MHz/T": 10.708, "natural_abundance_percent": 1.07, "tests_on_radicals": {"with s-like spin": {"all_electron_a_in_HSE06_MHz": 288, "VASP's_error_percent": {"HSE06": 1, "r²SCAN": 9, "PBEsol": 5}}, "with pure p spin": {"all_electron_a_in_HSE06_MHz": 83.2, "VASP's_error_percent": {"HSE06": 5, "r²SCAN": 40, "PBEsol": 19}}, "VASP's_error_in_b_in_HSE06_percent": 3}}, "²⁹Si": {"I": "1/2", "γ/2π_MHz/T": -8.465, "natural_abundance_percent": 4.6832, "tests_on_radicals": {"with s-like spin": {"all_electron_a_in_HSE06_MHz": -416, "VASP's_error_percent": {"HSE06": 1, "r²SCAN": -5, "PBEsol": 2}}, "with pure p spin": {"all_electron_a_in_HSE06_MHz": -145, "VASP's_error_percent": {"HSE06": 3, "r²SCAN": -15, "PBEsol": 8}}, "VASP's_error_in_b_in_HSE06_percent": -1}}, "¹⁷O": {"I": "5/2", "γ/2π_MHz/T": -5.774, "Q_barn": -0.0256, "natural_abundance_percent": 0.038, "tests_on_radicals": {"with s-like spin": {"all_electron_a_in_HSE06_MHz": -275, "VASP's_error_percent": {"HSE06": 3, "r²SCAN": 15, "PBEsol": 6}}, "with pure p spin": {"all_electron_a_in_HSE06_MHz": -58.8, "VASP's_error_percent": {"HSE06": 5, "r²SCAN": 69, "PBEsol": 19}}, "VASP's_error_in_b_in_HSE06_percent": 2}}, "²⁷Al": {"I": "5/2", "γ/2π_MHz/T": 11.103, "Q_barn": 0.1466, "natural_abundance_percent": 100.0, "tests_on_radicals": {"with s-like spin": {"all_electron_a_in_HSE06_MHz": 640, "VASP's_error_percent": {"HSE06": -1, "r²SCAN": -5, "PBEsol": 0}}, "with pure p spin": {"all_electron_a_in_HSE06_MHz": -118, "VASP's_error_percent": {"HSE06": 4, "r²SCAN": 11, "PBEsol": -4}}, "VASP's_error_in_b_in_HSE06_percent": 0}}}, "about_the_shells": "No symmetry was imposed on the runs. The approximate point group has those of the crystal's operations that keep the nearby atoms within 0.07 Å (0.2 Å in a flexible network, if its bonds match), and the main spins and their couplings within 15%, in HSE06 or on a mesh if one was run. Spins and tensors are averaged over it, since the supercell and its k-point often have less symmetry than the defect. Where they split like nuclei by more than that, the group found is too low. A shell is the nuclei of one element that lie about as far from the defect's middle and whose principal values match within about 5% of the largest, by symmetry or by chance. Its values are their mean, and its place, neighbours and axis are those of one of them. Only the defect's own atoms, those with the most spin and the most strongly coupled are given, and none that lies nearly as close to the defect's image in the next cell. The values are for one frozen structure, whose spin can be gathered on fewer atoms than ESR finds. A real centre that hops or tunnels between like distortions shows their average, and one on another of the host's sites may differ.", "approximate_point_group": "C1", "shells": [{"nucleus": "¹³C", "count": 1, "role": "the defect's own and the one with the most spin in HSE06", "place_Å": "-0.09 -0.20 1.70", "neighbours": "2 O at 1.41 to 1.43 Å and 1 Si at 1.79 Å", "spin_on_each_atom": {"HSE06": 0.708, "DD-PBE0": 0.719, "r²SCAN": 0.708, "PBEsol": 0.657}, "spin_in_its_sphere_in_HSE06": {"s": 0.072, "p": 0.404}, "isotropic_a_MHz": {"HSE06": 449, "DD-PBE0": 462, "r²SCAN": 504, "PBEsol": 392}, "core's_part_of_a_in_HSE06_MHz": -81.5, "axial_b_MHz": {"HSE06": 77.1, "DD-PBE0": 78.1, "r²SCAN": 79.4, "PBEsol": 70.7}, "principal_values_in_HSE06_MHz": [604, 374, 371], "axis_of_b_in_HSE06": "0.33 0.68 0.66"}, {"nucleus": "²⁹Si", "count": 1, "role": "the defect's own", "place_Å": "0.04 0.10 -0.06", "from_the_nearest_atom_with_the_most_spin_Å": 1.79, "neighbours": "3 O at 1.61 to 1.63 Å and 1 C at 1.79 Å", "spin_on_each_atom": {"HSE06": 0.005, "DD-PBE0": 0.005, "r²SCAN": 0.003, "PBEsol": 0.008}, "spin_in_its_sphere_in_HSE06": {"s": -0.001, "d": 0.004}, "isotropic_a_MHz": {"HSE06": 7.61, "DD-PBE0": 9.41, "r²SCAN": 13.1, "PBEsol": 2.3}, "axial_b_MHz": {"HSE06": -2.95, "DD-PBE0": -2.96, "r²SCAN": -2.75, "PBEsol": -2.83}, "principal_values_in_HSE06_MHz": [11.7, 9.46, 1.72], "axis_of_b_in_HSE06": "-0.29 -0.58 0.76"}, {"nucleus": "¹⁷O", "count": 1, "place_Å": "0.90 1.86 1.88", "from_the_nearest_atom_with_the_most_spin_Å": 2.29, "neighbours": "3 Al at 1.76 to 1.84 Å", "spin_on_each_atom": {"HSE06": 0.093, "DD-PBE0": 0.09, "r²SCAN": 0.096, "PBEsol": 0.111}, "spin_in_its_sphere_in_HSE06": {"s": 0.009, "p": 0.075}, "isotropic_a_MHz": {"HSE06": -73.7, "DD-PBE0": -74.8, "r²SCAN": -76.9, "PBEsol": -71.0}, "core's_part_of_a_in_HSE06_MHz": 12.2, "axial_b_MHz": {"HSE06": -16.1, "DD-PBE0": -15.7, "r²SCAN": -16.7, "PBEsol": -18.1}, "principal_values_in_HSE06_MHz": [-106, -57.6, -57.5], "axis_of_b_in_HSE06": "0.43 0.90 -0.02", "quadrupole_coupling_eQVzz/h_MHz": {"HSE06": 3.05, "DD-PBE0": 3.15, "r²SCAN": 2.94, "PBEsol": 2.54}, "η_in_HSE06": 0.58}, {"nucleus": "¹⁷O", "count": 1, "place_Å": "0.74 -1.30 1.98", "from_the_nearest_atom_with_the_most_spin_Å": 1.41, "neighbours": "1 C at 1.41 Å and 2 Al at 1.83 to 2.10 Å", "spin_on_each_atom": {"HSE06": 0.074, "DD-PBE0": 0.073, "r²SCAN": 0.074, "PBEsol": 0.08}, "spin_in_its_sphere_in_HSE06": {"s": 0.002, "p": 0.047}, "isotropic_a_MHz": {"HSE06": -18.6, "DD-PBE0": -19.4, "r²SCAN": -27.9, "PBEsol": -13.2}, "core's_part_of_a_in_HSE06_MHz": 9.24, "axial_b_MHz": {"HSE06": -14.5, "DD-PBE0": -14.5, "r²SCAN": -14.4, "PBEsol": -14.2}, "principal_values_in_HSE06_MHz": [-47.6, -5.46, -2.82], "axis_of_b_in_HSE06": "0.15 0.76 0.64", "quadrupole_coupling_eQVzz/h_MHz": {"HSE06": -8.18, "DD-PBE0": -8.27, "r²SCAN": -8.13, "PBEsol": -7.67}, "η_in_HSE06": 0.37}, {"nucleus": "¹⁷O", "count": 1, "place_Å": "-1.50 -0.17 1.98", "from_the_nearest_atom_with_the_most_spin_Å": 1.43, "neighbours": "1 C at 1.43 Å and 3 Al at 1.92 to 2.07 Å", "spin_on_each_atom": {"HSE06": 0.056, "DD-PBE0": 0.055, "r²SCAN": 0.056, "PBEsol": 0.059}, "spin_in_its_sphere_in_HSE06": {"s": 0.002, "p": 0.032}, "isotropic_a_MHz": {"HSE06": -17.6, "DD-PBE0": -18.1, "r²SCAN": -26.5, "PBEsol": -13.4}, "core's_part_of_a_in_HSE06_MHz": 6.38, "axial_b_MHz": {"HSE06": -11.1, "DD-PBE0": -11.2, "r²SCAN": -11.1, "PBEsol": -10.8}, "principal_values_in_HSE06_MHz": [-39.9, -7.84, -5.15], "axis_of_b_in_HSE06": "0.55 0.57 0.61", "quadrupole_coupling_eQVzz/h_MHz": {"HSE06": -7.88, "DD-PBE0": -7.96, "r²SCAN": -7.82, "PBEsol": -7.44}, "η_in_HSE06": 0.32}, {"nucleus": "²⁷Al", "count": 1, "place_Å": "-2.38 -1.36 0.53", "from_the_nearest_atom_with_the_most_spin_Å": 2.82, "neighbours": "6 O at 1.81 to 2.07 Å", "spin_on_each_atom": {"HSE06": 0.006, "DD-PBE0": 0.006, "r²SCAN": 0.007, "PBEsol": 0.008}, "spin_in_its_sphere_in_HSE06": {"s": 0.002, "p": 0.003, "d": 0.001}, "isotropic_a_MHz": {"HSE06": 19.4, "DD-PBE0": 18.2, "r²SCAN": 21.0, "PBEsol": 25.8}, "axial_b_MHz": {"HSE06": 1.67, "DD-PBE0": 1.63, "r²SCAN": 1.71, "PBEsol": 1.86}, "principal_values_in_HSE06_MHz": [22.8, 18.0, 17.6], "axis_of_b_in_HSE06": "0.52 0.57 0.64", "quadrupole_coupling_eQVzz/h_MHz": {"HSE06": 2.7, "DD-PBE0": 2.74, "r²SCAN": 2.54, "PBEsol": 2.51}, "η_in_HSE06": 0.14}, {"nucleus": "²⁷Al", "count": 1, "place_Å": "2.42 -1.27 3.23", "from_the_nearest_atom_with_the_most_spin_Å": 3.13, "neighbours": "6 O at 1.83 to 2.10 Å", "spin_on_each_atom": {"HSE06": 0.005, "DD-PBE0": 0.005, "r²SCAN": 0.005, "PBEsol": 0.006}, "spin_in_its_sphere_in_HSE06": {"s": 0.001, "p": 0.002, "d": 0.001}, "isotropic_a_MHz": {"HSE06": 13.3, "DD-PBE0": 12.4, "r²SCAN": 14.3, "PBEsol": 18.0}, "axial_b_MHz": {"HSE06": 1.49, "DD-PBE0": 1.45, "r²SCAN": 1.51, "PBEsol": 1.68}, "principal_values_in_HSE06_MHz": [16.3, 11.9, 11.7], "axis_of_b_in_HSE06": "0.83 -0.20 0.53", "quadrupole_coupling_eQVzz/h_MHz": {"HSE06": 5.04, "DD-PBE0": 5.09, "r²SCAN": 4.82, "PBEsol": 4.83}, "η_in_HSE06": 0.4}, {"nucleus": "¹⁷O", "count": 1, "place_Å": "-0.81 -1.25 -0.43", "from_the_nearest_atom_with_the_most_spin_Å": 2.48, "neighbours": "1 Si at 1.63 Å and 2 Al at 1.84 to 1.85 Å", "spin_on_each_atom": {"HSE06": 0.019, "DD-PBE0": 0.019, "r²SCAN": 0.02, "PBEsol": 0.02}, "spin_in_its_sphere_in_HSE06": {"s": 0.001, "p": 0.015}, "isotropic_a_MHz": {"HSE06": -8.15, "DD-PBE0": -8.53, "r²SCAN": -8.65, "PBEsol": -6.68}, "core's_part_of_a_in_HSE06_MHz": 2.61, "axial_b_MHz": {"HSE06": -3.68, "DD-PBE0": -3.64, "r²SCAN": -3.91, "PBEsol": -3.68}, "principal_values_in_HSE06_MHz": [-15.5, -4.52, -4.42], "axis_of_b_in_HSE06": "0.40 0.35 0.85", "quadrupole_coupling_eQVzz/h_MHz": {"HSE06": 4.65, "DD-PBE0": 4.68, "r²SCAN": 4.49, "PBEsol": 4.36}, "η_in_HSE06": 0.31}], "agreement_between_methods": {"about": "Each is against HSE06. The overlap is 1 − Σ|s − s′|/Σ(|s| + |s′|) over all atoms, and is 1 where their spins are the same. The counts and the mean are over the shells above that have a principal value of 5 MHz or more in HSE06, and the mean is of the changes' sizes, in the principal value whose axis lies nearest to that of HSE06's largest.", "DD-PBE0": {"overlap_of_the_atoms'_spins": 0.99, "shells_with_the_same_sign_of_a": "8 of 8", "same_strongest_shell": true, "mean_change_in_the_largest_principal_value_percent": 5}, "r²SCAN": {"overlap_of_the_atoms'_spins": 0.99, "shells_with_the_same_sign_of_a": "8 of 8", "same_strongest_shell": true, "mean_change_in_the_largest_principal_value_percent": 15}, "PBEsol": {"overlap_of_the_atoms'_spins": 0.95, "shells_with_the_same_sign_of_a": "8 of 8", "same_strongest_shell": true, "mean_change_in_the_largest_principal_value_percent": 20}}, "host_crystal": {"space_group": "R-3c", "primitive_cell_Å": ["-4.7596 0.0000 0.0000", "2.3798 -4.1219 0.0000", "-2.3798 1.3740 4.3321"], "supercell_matrix": [[-2, -3, -1], [0, 2, -1], [3, 0, -1]], "nearest_image_Å": 12.7}, "run_times": ["a rough start in PBEsol or PBEsol+U, an HSE06 relaxation, and the couplings in HSE06 and then in the three other methods, in VASP (190 atoms): 4,975 s on 16 vCPUs (AMD EPYC)."]}